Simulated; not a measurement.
{"material": "amorphous As₄₉Sb₁₆S₂₂Se₁₃", "family": "infrared chalcogenide glasses", "design": {"base": "As", "second": "Se", "second_percent": 13, "third": "S", "third_percent": 22, "fourth": "Sb", "fourth_percent": 16}, "nominal_atomic_percent": {"As": 49.0, "S": 22.0, "Sb": 16.0, "Se": 13.0}, "method": "One cell of this glass, which learned potentials quenched from the melt and DFT then relaxed. One cell's values scatter about the glass's. The melts were cooled under a load, which was chosen to bring six trial glasses near their measured densities. So fast a quench leaves more disorder than a real glass has, and the composition may really crystallise or unmix. VASP then calculated the cells in r²SCAN+rVV10 at one k-point, without spin. A cell counts as relaxed if no force is over 0.15 eV/Å. A learned potential proposes how the ions follow a strain or a field, and directions in which it slides are pinned. That can leave one cell's modulus a fifth too high. The moduli are Voigt's averages, an upper bound. Neighbours are counted within 0.4 Å of the sum of their covalent radii but not across four-membered rings, and their means are over the atoms. The mean bond length averages each kind of bond's median. The formation energy is from the elements' crystals and molecules, whose runs had their own cutoff and k-meshes, with no correction. The electrons' responses are plain r²SCAN's. The spectrum is of independent electrons on a finer mesh, with the empty bands raised by HSE06's shift. Tauc's line is fitted where α is 100,000 to 400,000 per cm. The index is at 1550 nm, from that spectrum alone. The index leaves out the defects' absorption, below the Tauc gap or under 0.25 eV in r²SCAN. A nearly gapless cell's index can be a fifth from the others'.", "check_against_measurements": {"summary": "Against measurements on chalcogenide films and glasses, this method's mean error, and its root-mean-square error in a change, were: density 3% low and 4% (32 cases, and 1 with no value); Young's modulus 14% low and 20% (32 cases); index 7% high and 11% (18 cases); dielectric constant κ 4% high and 24% (8 cases, and 2 with no value); Tauc gap 22% low and 29% (27 cases). Over amorphous materials of all sorts, they were 1% high and 2% for 50 bond lengths, and 1% high and 13% for 53 coordination numbers. Between like materials the Tauc gap did no better than predicting no change. There were too few cases to judge dielectric constant κ. No formation energy or thermal conductivity was compared.", "properties": {"density": {"bar": "met", "least_change_taken_as_resolved": "10%"}, "Young's modulus": {"bar": "missed, with an error in a change of 20%, against a bar of 13% and 44% for predicting no change", "least_change_taken_as_resolved": "22%"}, "refractive index": {"bar": "missed, with an error in a change of 11%, against a bar of 3.5% and 22% for predicting no change", "least_change_taken_as_resolved": "13%"}, "mean bond length": {"bar": "missed, with an error in a change of 2.7% among films, against a bar of 2% and 22% for predicting no change", "least_change_taken_as_resolved": "4%"}, "mean coordination number": {"bar": "missed, with an error in a change of 13% (15% among films), against a bar of 10% and 69% for predicting no change", "least_change_taken_as_resolved": "17%"}}, "failed": {"Tauc gap, between like materials": "an error in a change of 29%, against a bar of 9% and 24% for predicting no change"}}, "atoms_in_the_cell": {"As": 48, "S": 22, "Sb": 16, "Se": 13}, "density_g_per_cm3": 4.512, "youngs_modulus_gpa": 19.922, "mean_coordination": 2.707, "mean_bond_length_angstrom": 2.487, "formation_energy_ev_per_atom": -0.022, "bulk_modulus_gpa": 17.451, "shear_modulus_gpa": 7.605, "failures": [], "structure_from_the_learned_potential": {"cubic_cell_side_angstrom": 13.908, "positions_angstrom": {"As": [[2.073, 3.29, 13.13], [9.255, 11.848, 2.5], [12.52, 3.673, 8.417], [13.742, 3.759, 1.906], [12.477, 13.738, 3.039], [7.07, 8.041, 10.454], [2.411, 1.325, 2.348], [8.563, 13.483, 6.407], [4.225, 10.0, 5.035], [3.53, 6.151, 12.572], [12.389, 10.108, 3.874], [1.289, 1.677, 9.646], [3.573, 3.183, 1.204], [8.451, 8.528, 8.447], [11.948, 8.83, 5.998], [10.99, 12.105, 4.27], [5.731, 4.931, 6.178], [10.996, 8.903, 9.635], [7.703, 4.901, 7.643], [6.629, 5.163, 12.624], [4.021, 0.58, 4.089], [11.497, 4.423, 6.095], [4.94, 5.034, 10.835], [8.755, 6.867, 6.654], [2.542, 5.843, 5.986], [2.842, 3.992, 4.345], [11.022, 6.399, 7.506], [0.072, 10.551, 8.803], [8.379, 6.11, 11.246], [1.118, 2.886, 7.511], [4.053, 8.428, 3.124], [5.664, 11.535, 3.67], [12.576, 2.262, 12.128], [0.477, 8.288, 6.224], [0.843, 2.591, 3.813], [11.712, 10.543, 7.756], [7.783, 10.336, 3.831], [2.744, 4.606, 8.153], [6.868, 10.168, 7.512], [4.89, 10.315, 1.615], [0.137, 3.58, 10.708], [1.833, 4.934, 1.06], [3.977, 0.273, 13.12], [3.161, 2.155, 5.94], [0.222, 1.965, 0.205], [4.708, 3.165, 7.564], [8.639, 10.969, 6.008], [1.861, 13.234, 6.794]], "S": [[11.422, 1.727, 8.702], [8.732, 3.736, 4.13], [13.683, 0.093, 6.425], [6.532, 0.22, 6.983], [11.45, 1.642, 3.993], [11.38, 0.055, 1.076], [5.308, 6.881, 9.515], [9.631, 10.163, 10.913], [2.966, 11.468, 1.337], [10.88, 8.975, 2.602], [8.581, 13.501, 11.99], [13.586, 11.078, 0.795], [0.277, 6.038, 6.014], [12.785, 9.106, 11.366], [0.547, 8.341, 8.519], [1.888, 6.884, 11.19], [1.551, 10.999, 7.11], [7.348, 8.379, 0.863], [9.819, 5.877, 1.273], [5.69, 13.485, 0.434], [4.542, 8.199, 12.685], [13.204, 7.097, 0.398]], "Sb": [[9.849, 1.777, 2.132], [7.295, 0.048, 9.701], [0.435, 12.787, 13.063], [1.642, 9.549, 0.55], [7.945, 7.104, 2.743], [11.926, 6.699, 2.406], [3.415, 8.696, 10.573], [9.651, 7.518, 13.18], [7.261, 11.914, 13.204], [13.143, 0.01, 8.855], [9.26, 3.021, 6.457], [3.801, 12.75, 10.83], [11.32, 10.438, 12.793], [12.107, 6.204, 12.138], [7.374, 2.528, 12.471], [6.268, 3.473, 3.98]], "Se": [[1.655, 8.525, 2.971], [12.126, 12.743, 11.786], [6.098, 5.307, 2.192], [1.914, 11.061, 11.539], [2.36, 12.776, 4.49], [5.772, 8.524, 6.142], [10.74, 5.03, 9.516], [5.748, 11.117, 11.189], [5.0, 1.834, 11.563], [9.386, 12.89, 8.628], [8.114, 0.02, 3.012], [8.185, 2.505, 10.028], [11.06, 3.897, 12.97]]}}, "structure_relaxed_by_dft": {"cubic_cell_side_angstrom": 13.887, "positions_angstrom": {"As": [[1.991, 3.243, 13.097], [9.309, 11.849, 2.577], [12.561, 3.663, 8.457], [13.668, 3.827, 1.888], [12.445, 13.756, 2.988], [7.107, 7.989, 10.435], [2.382, 1.388, 2.345], [8.512, 13.416, 6.46], [4.258, 10.076, 5.111], [3.457, 5.913, 12.413], [12.44, 10.2, 3.86], [1.241, 1.666, 9.572], [3.56, 3.204, 1.136], [8.462, 8.529, 8.419], [11.982, 8.848, 5.941], [11.034, 12.178, 4.358], [5.784, 4.842, 6.232], [10.964, 8.887, 9.528], [7.771, 4.891, 7.662], [6.548, 5.155, 12.572], [4.112, 0.65, 4.033], [11.53, 4.381, 6.039], [4.991, 4.925, 10.65], [8.778, 6.873, 6.585], [2.594, 5.873, 6.013], [2.888, 4.105, 4.281], [11.05, 6.389, 7.41], [0.096, 10.57, 8.814], [8.385, 6.022, 11.242], [1.044, 2.922, 7.428], [3.992, 8.401, 3.266], [5.673, 11.462, 3.559], [12.508, 2.224, 12.171], [0.54, 8.329, 6.219], [0.845, 2.722, 3.826], [11.714, 10.552, 7.704], [7.809, 10.274, 3.831], [2.745, 4.584, 8.153], [6.815, 10.142, 7.542], [4.849, 10.144, 1.576], [0.054, 3.554, 10.66], [1.822, 4.981, 0.978], [3.889, 0.316, 13.102], [3.195, 2.193, 5.797], [0.138, 1.949, 0.278], [4.676, 3.063, 7.542], [8.614, 10.924, 6.038], [1.934, 13.213, 6.777]], "S": [[11.401, 1.723, 8.663], [8.77, 3.812, 4.134], [13.747, 0.133, 6.341], [6.445, 0.09, 7.078], [11.423, 1.696, 3.954], [11.273, 0.035, 1.061], [5.337, 6.838, 9.426], [9.585, 10.078, 10.878], [2.98, 11.427, 1.387], [10.929, 9.088, 2.559], [8.534, 13.561, 12.069], [13.549, 11.181, 0.748], [0.337, 6.094, 5.945], [12.781, 9.056, 11.255], [0.505, 8.348, 8.53], [1.856, 6.748, 11.023], [1.555, 10.994, 7.068], [7.347, 8.391, 0.919], [9.808, 5.94, 1.284], [5.574, 13.661, 0.549], [4.443, 7.963, 12.629], [13.212, 7.114, 0.383]], "Sb": [[9.781, 1.783, 2.116], [7.168, 13.884, 9.701], [0.396, 12.788, 12.917], [1.613, 9.58, 0.547], [7.91, 7.078, 2.797], [11.905, 6.78, 2.397], [3.391, 8.554, 10.485], [9.549, 7.56, 13.173], [7.286, 12.108, 13.482], [13.106, 0.004, 8.749], [9.292, 3.014, 6.43], [3.975, 12.612, 10.929], [11.341, 10.389, 12.707], [12.042, 6.199, 12.192], [7.313, 2.496, 12.48], [6.312, 3.435, 3.972]], "Se": [[1.626, 8.363, 2.917], [12.048, 12.673, 11.643], [6.128, 5.257, 2.155], [1.927, 11.027, 11.543], [2.487, 12.747, 4.478], [5.798, 8.488, 6.115], [10.752, 5.031, 9.449], [5.756, 10.945, 11.696], [4.914, 1.906, 11.56], [9.319, 12.842, 8.713], [8.076, 0.007, 3.05], [8.011, 2.485, 9.989], [11.03, 3.891, 13.051]]}}, "run_times": ["melt and quench on a learned NEP in LAMMPS, and an anneal on PET-MAD-S 1.6, 6 runs (99 to 101 atoms): 826 to 1,310 s each on 4 vCPUs (AMD EPYC, Intel Xeon).", "r²SCAN+rVV10 relaxation in VASP, 6 runs (99 to 101 atoms): 473 to 944 s each on 16 vCPUs (AMD EPYC, Intel Xeon).", "r²SCAN response to a field in VASP, with no result: 4,460 s on 16 vCPUs (AMD EPYC).", "r²SCAN+rVV10 elastic constants in VASP, 6 runs (99 to 101 atoms): 581 to 1,004 s each on 16 vCPUs (AMD EPYC, Intel Xeon).", "HSE06 levels in VASP, 4 runs (99 to 101 atoms): 143 to 233 s each on 16 vCPUs (AMD EPYC, Intel Xeon).", "r²SCAN optical spectrum in VASP, 4 runs (99 to 101 atoms): 532 to 679 s each on 16 vCPUs (AMD EPYC, Intel Xeon).", "r²SCAN response to a field in VASP, 3 runs (99 to 101 atoms): 2,484 to 4,736 s each on 16 vCPUs (AMD EPYC).", "r²SCAN+rVV10 force constants in VASP, 2 runs (101 atoms): 449 to 452 s each on 16 vCPUs (Intel Xeon)."]}